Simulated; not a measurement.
{"formula": "SrCuVTe3", "space_group": "P2_1/m", "property": "orbital make-up of the electronic states", "method": {"name": "r²SCAN+rVV10, with Löwdin's projections of the states", "program": "our DFT code", "known_error": "In our tests on 61 crystals, our DFT code and VASP agreed within 0.05 eV on a centre and 1 point on a share nine times in ten, but another choice of orbitals often changes a share by 10 to 60% of itself, and typically moves a centre by 0.1 eV, or by 0.3 for an early metal's d and 0.7 for a metal's p."}, "notes": ["Our DFT code projects the states on free atoms' orbitals, made orthogonal by Löwdin's method, and our own script averages over energy, so counts and shares are approximate.", "A shell's centre is the mean energy of the middle 80% of its filled states, over all its element's atoms, and its marks are the means around their 10% and 90% points. Its count includes its share of the bonds, so a formally empty shell has one too.", "Energies are from the Fermi level, and states are counted down to −12 eV, or −17 for V 3d, Te 5s and Te 5p. A shell may have gaps between its marks, so its centre is a mean and needn't be a level. Weight in a distant band can pull a mark far out, and the centre too.", "Densities of states are of both spins, and are converged to about 5%, except beside narrow peaks and in dips. Those at the Fermi level are averaged over about 0.1 eV, so beside a steep edge they take in its tail.", "The rest of the states lies in shells that aren't named, such as most elements' outer s, or in no orbital, as between the atoms. Most metals' empty p shells aren't projected on, so their neighbours' counts and shares take in part of that weight.", "The empty d shell of Sr is projected on for the shares, and not for the counts.", "The d shell of Sr is wide enough to take in part of the neighbours' states, so its weight at the Fermi level can be too high.", "These states are calculated without spin–orbit coupling, which would split Te 5p.", "The remaining notes are on the crystal's structure and ground state.", "r²SCAN+rVV10 can give a metal moments that are too large, or that the real one lacks, and can choose the wrong order."], "structure": {"cell": {"a": 8.366, "b": 4.171, "c": 9.553, "beta": 106.06}, "sites": [["Sr", "2e", 0.2076, 0.25, 0.2525], ["Cu", "2e", 0.0753, 0.25, 0.5828], ["V", "2e", 0.682, 0.25, 0.1638], ["Te", "2e", 0.106, 0.25, 0.8626], ["Te", "2e", 0.5497, 0.25, 0.8567], ["Te", "2e", 0.7513, 0.25, 0.4629]], "relaxed_in": "r²SCAN+rVV10", "starting_structure": "a calculated one from the Open Quantum Materials Database"}, "values": {"filled_shells": {"Cu 3d": {"electrons_per_atom": 9.8, "centre_eV": -2.65, "lower_mark_eV": -3.8, "upper_mark_eV": -1.4}, "V 3d": {"electrons_per_atom": 3.8, "centre_eV": -1.3, "lower_mark_eV": -3.5, "upper_mark_eV": -0.2}, "Te 5s": {"electrons_per_atom": 1.8, "centre_eV": -11.19, "lower_mark_eV": -11.9, "upper_mark_eV": -9.0}, "Te 5p": {"electrons_per_atom": 4.9, "centre_eV": -2.77, "lower_mark_eV": -4.7, "upper_mark_eV": -0.9}}, "states_at_the_fermi_level_per_eV_per_atom": 0.47, "mean_states_per_eV_per_atom_in_ranges_from_the_fermi_level": {"−1.5 to 0 eV": 0.78, "−0.3 to 0 eV": 0.51, "0 to 0.3 eV": 0.37, "0 to 1.5 eV": 0.12}, "shares_at_the_fermi_level_percent": {"V 3d": 56, "Te 5p": 31, "Cu 3d": 7, "Sr 4d": 3, "Te 5s": 1, "the rest": 3}, "states_at_the_fermi_level_per_eV_per_atom_of_its_element": {"Sr 4d": 0.075, "Cu 3d": 0.18, "V 3d": 1.57, "Te 5s": 0.005, "Te 5p": 0.3}}, "ground_state": {"method": "r²SCAN+rVV10", "program": "our DFT code", "energy_above_hull_meV_per_atom": 69, "magnetic_order": "ferromagnetic"}, "notes_on_the_results": {"notes": ["Within 1.5 eV of the Fermi level the density of states, per eV and atom and averaged over about 0.1 eV, is highest (1.20) at −1.25 eV. Unaveraged, it is under 0.002, as in a gap or a very light band, from about +0.57 to +1.22 eV."]}, "run_times": {"this_property": ["Our DFT code, r²SCAN+rVV10 single point with density of states, 2 runs (12 atoms, 180 k-points, 896-point k-mesh for the density of states, spin-polarised): 2.0 to 2.4 min each on 16 vCPUs (AMD EPYC).", "Of these, the runs added for the analysis of the shells (methods run: r²SCAN+rVV10) used 38 vCPU-minutes.", "Of these, the runs added for the analysis of the Fermi level (methods run: r²SCAN+rVV10) used 33 vCPU-minutes.", "A calculation may also rest on runs that weren't added for it."]}}